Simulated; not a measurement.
{"formula": "La2Bi4O9", "space_group": "P-3c1", "property": "orbital make-up of the electronic states", "method": {"name": "r²SCAN, with Löwdin's projections of the states", "program": "our DFT code", "known_error": "In our tests on 61 crystals, our DFT code and VASP agreed within 0.05 eV on a centre and 1 point on a share nine times in ten, but another choice of orbitals often changes a share by 10 to 60% of itself, and typically moves a centre by 0.1 eV, or by 0.3 for an early metal's d and 0.7 for a metal's p."}, "notes": ["Our DFT code projects the states on free atoms' orbitals, made orthogonal by Löwdin's method, and our own script averages over energy, so counts and shares are approximate.", "A shell's centre is the mean energy of the middle 80% of its filled states, over all its element's atoms, and its marks are the means around their 10% and 90% points. Its count includes its share of the bonds, so a formally empty shell has one too.", "What a shell has below the lowest energy that is counted, as in the 2s bands of N, O and F, is left out, so its count can be short.", "Energies are from the valence-band top, and states are counted down to −12 eV, or −17 for Bi 6s. A shell may have gaps between its marks, so its centre is a mean and needn't be a level. Weight in a distant band can pull a mark far out, and the centre too.", "The shares of the highest filled and the lowest empty state are means over any states that are degenerate with them. Those within 0.3 eV can differ, since a flatter band nearby can outweigh that state.", "The rest of the states lies in shells that aren't named, such as most elements' outer s, or in no orbital, as between the atoms. Most metals' empty p shells aren't projected on, so their neighbours' counts and shares take in part of that weight.", "The d shell of La is wide enough to take in part of the neighbours' states, so its weight in the filled states can be too high.", "The f shell of La is empty in the free atom, so its count is mixed in from other states, and its weight in the filled states depends much on the projection.", "r²SCAN puts the empty f levels of La too low, so their share of the lowest empty states can be too high.", "These states are calculated without spin–orbit coupling, which would split Bi 6p.", "The remaining notes are on the crystal's structure and ground state.", "With spin–orbit coupling a gap in r²SCAN is usually too narrow, so it needn't be nearer the real one than the gap without."], "caution": "The crystal's structure or ground state is in some doubt; see the notes after the results.", "values": {"filled_shells": {"La 5d": {"electrons_per_atom": 1.2, "centre_eV": -3.34, "lower_mark_eV": -5.9, "upper_mark_eV": -1.5}, "La 4f": {"electrons_per_atom": 0.2, "centre_eV": -2.28, "lower_mark_eV": -4.4, "upper_mark_eV": -0.9}, "Bi 6s": {"electrons_per_atom": 1.8, "centre_eV": -8.94, "lower_mark_eV": -10.4, "upper_mark_eV": -1.3}, "Bi 6p": {"electrons_per_atom": 1.4, "centre_eV": -4.08, "lower_mark_eV": -5.1, "upper_mark_eV": -2.4}, "O 2p": {"electrons_per_atom": 4.9, "centre_eV": -2.81, "lower_mark_eV": -5.1, "upper_mark_eV": -1.3}}, "shares_within_0.3_eV_of_the_valence_band_top_percent": {"O 2p": 78, "Bi 6s": 17, "La 5d": 1, "La 4f": 1, "Bi 6p": 1, "the rest": 2}, "shares_within_0.3_eV_of_the_conduction_band_bottom_percent": {"Bi 6p": 53, "O 2p": 12, "La 5d": 9, "La 4f": 3, "Bi 6s": 2, "the rest": 21}, "shares_of_the_highest_filled_state_percent": {"O 2p": 81, "Bi 6s": 17, "La 4f": 1, "the rest": 1}, "shares_of_the_lowest_empty_state_percent": {"Bi 6p": 53, "O 2p": 13, "La 5d": 5, "La 4f": 4, "the rest": 25}}, "structure": {"cell": {"a": 6.259, "c": 14.813}, "sites": [["La", "4c", 0, 0, 0.1339], ["Bi", "4d", "1/3", "2/3", 0.0263], ["Bi", "4d", "1/3", "2/3", 0.3062], ["O", "6f", 0.2822, 0, 0.25], ["O", "12g", 0.0901, 0.3944, 0.9251]], "relaxed_in": "r²SCAN", "starting_structure": "a calculated one from the Alexandria database"}, "ground_state": {"method": "r²SCAN", "program": "our DFT code", "energy_above_hull_meV_per_atom": 111, "magnetic_order": "none"}, "notes_on_the_results": {"notes": ["The remaining notes are on the crystal's structure and ground state.", "Another structure of this formula, one from the Materials Project in space group C2, lies 53 meV per atom below the crystal.", "The ground state's band edges weren't searched for again with spin–orbit coupling, so its gap with that may be too wide.", "Without spin–orbit coupling, a wide gap in r²SCAN of an oxide of Bi is typically within about 10% of the measured edge of absorption."]}, "run_times": {"this_property": ["Our DFT code, r²SCAN single point with density of states (30 atoms, 75 k-points, 400-point k-mesh for the density of states): 49 s on 16 vCPUs (AMD EPYC)."]}}